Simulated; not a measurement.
{"formula": "Zr6InSb2", "space_group": "P-62m", "property": "plasma frequency and Fermi velocity", "method": {"name": "r²SCAN", "program": "The DFT code and BoltzTraP2 26.3.1", "known_error": "In our tests on 28 metals, its plasma frequencies missed the measured ones by 13% in the median and were mostly too high, most of all in the magnets Fe and FeSn, at 1.7 and 2.6 times the measured."}, "notes": ["BoltzTraP2 interpolated the bands from 108 irreducible k-points. The sums over the Fermi surface are at 300 K, without spin–orbit coupling. The plasma frequency is Drude's, unscreened. All electrons are taken to have one mean free path λ, which isn't calculated. Correlations that make electrons heavier are left out."], "values": {"plasma_frequency_eV": 2.18, "rms_fermi_velocity_1e5_m_per_s": 3.73, "resistivity_times_mean_free_path_1e-16_ohm_m2": 39.5, "lowest_plasma_frequency_eV": 1.52, "highest_plasma_frequency_eV": 3.11, "resistivity_times_mean_free_path_along_best_axis_1e-16_ohm_m2": 20.0, "resistivity_times_mean_free_path_along_worst_axis_1e-16_ohm_m2": 76.5}, "structure": {"cell": {"a": 7.734, "c": 3.986}, "sites": [["Zr", "3f", 0.4088, 0, 0], ["Zr", "3g", 0.7437, 0, 0.5], ["In", "1a", 0, 0, 0], ["Sb", "2d", "1/3", "2/3", 0.5]], "relaxed_in": "r²SCAN", "starting_structure": "a calculated one from the Alexandria database"}, "ground_state": {"method": "r²SCAN", "program": "dft", "energy_above_hull_meV_per_atom": 30, "magnetic_order": "none"}, "notes_on_the_results": {"notes": ["The plasma frequency is 1.52 eV in the ab plane and 3.11 along c, with a root mean square of 2.18. On their own k-mesh, these sums have 0.30 states per eV and atom at the Fermi level.", "The resistivity times λ is 76.5 × 10⁻¹⁶ Ω m² in the ab plane and 20.0 along c, with a harmonic mean of 39.5."]}, "run_times": {"this_property": ["r²SCAN single point with band energies (9 atoms, 250 k-points, bands at 49 k-points): 16 s on 4 vCPUs (AMD EPYC).", "r²SCAN single point with band energies, 2 runs (9 atoms, 250 k-points): 11 s (bands at 108 k-points) and 15 s (bands at 320 k-points) on 16 vCPUs (AMD EPYC).", "BoltzTraP2, band interpolation and Boltzmann transport, 2 runs (9 atoms, 6 bands): 3 s (49 irreducible k-points) and 3 s (108 irreducible k-points) on 4 vCPUs (Intel Xeon).", "Together these used 8.4 vCPU-minutes."]}}